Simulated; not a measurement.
{"formula": "LuN", "space_group": "Fm-3m", "property": "Raman spectrum", "method": {"name": "harmonic modes at Γ, from force constants and Born charges by perturbation theory in r²SCAN", "program": "The DFT code, with our own scripts for the modes and their symmetries", "known_error": "In our tests on 40 insulators, half of 110 measured Raman lines were met within 1.4%, and nine in ten within 7%."}, "notes": ["In our runs in r²SCAN the transverse optical mode of such rare-earth nitrides was soft, and imaginary in LaN, NdN and SmN, whose measured structures are cubic. Other calculations also find cubic LaN unstable at 0 K, but stable at 500 K (Chen et al., arXiv:2104.12879). So the real mode may be much stiffer at room temperature, and any value that rests on it is doubtful."], "caution": "The crystal's structure or ground state is in some doubt; see the notes after the results.", "structure": {"cell": {"a": 4.737}, "sites": [["Lu", "4a", 0, 0, 0], ["N", "4b", 0.5, 0.5, 0.5]], "relaxed_in": "r²SCAN", "starting_structure": "a measured one from the Crystallography Open Database"}, "values": {"lines_allowed_by_symmetry": 0, "strongest_line_cm-1": null, "strongest_line_percent_of_area": null, "strongest_line_efficiency_1e-9_per_cm_per_sr": 0, "total_efficiency_1e-9_per_cm_per_sr": 0, "lines": [], "optical_modes_by_where_symmetry_allows_them": {"infrared": "T1u"}, "mean_electronic_permittivity": 10.8}, "measured": ["The measured highest infrared-active phonon that isn't an LO mode is 273 cm⁻¹, by infrared spectroscopy (quoted by Markwitz et al., arXiv:2608.29994, 2026).", "A measured frequency includes anharmonicity, which a harmonic one leaves out, and a mode that the measurement doesn't see can lie higher."], "ground_state": {"method": "r²SCAN", "program": "dft", "energy_above_hull_meV_per_atom": 0, "magnetic_order": "none"}, "notes_on_the_results": {"notes": ["There is no first-order Raman line. Weaker scattering by pairs of phonons isn't calculated.", "A separate calculation of its harmonic spectrum, by frozen waves, found no imaginary mode at its own wavevectors.", "The remaining notes are on the crystal's structure and ground state.", "In r²SCAN, a gap as narrow as this crystal's is often half the real one, or less."]}, "run_times": {"this_property": ["r²SCAN DFPT Γ-point phonons, permittivity and Born charges with their ground state (2 atoms, 9×9×9 k-mesh, 14×14×14 k-mesh for the density and further k-points of its own for the field's response): 16 s on 4 vCPUs (AMD EPYC)."]}}